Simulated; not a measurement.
{"formula": "Li4ScOsO6", "space_group": "C2", "property": "Mössbauer parameters", "of": {"nucleus": "189Os"}, "method": {"name": "r²SCAN", "program": "dft", "known_error": "These runs use the DFT code's usual PAW data, as the ground state did."}, "notes": ["The parameters are for atoms at rest. Velocities are for the γ ray of 36.2 keV. The coupling is eQVzz, for the ground level's tabulated quadrupole moment Q of +860 mb (Stone, IAEA, INDC(NDS)-0833, 2021).", "The hyperfine field rests on the calculated magnetic order, leaves out its orbital and dipolar parts, which can be as large, and isn't given as a value. It has hardly been tested at this nucleus, and may be several times off.", "The isomer shift is against a source of ¹⁸⁹Ir, from the density at the nucleus by a straight line that is fitted to the measured shifts of 5 sites. So few sites, none of them in an alloy, make the known error itself unsure, and three of them are complex ions, which we calculated in salts of our own choice. We haven't compared this nucleus's calculated couplings with measured ones.", "Spin–orbit coupling is left out, which can move the gradients at and beside Os. In our tests it moved some heavy elements' by next to nothing, and Bi's in Bi₂Se₃ by over half.", "The gradients are those of the magnetic state, whose order, uneven filling of the orbitals or slight distortion can give a site a gradient or an asymmetry that the structure's symmetry forbids.", "The gradient at Os depends on how its open d shell is filled, which spin–orbit coupling, left out here, can change. In our tests on four salts of Fe with nearly degenerate d orbitals, the splittings were mostly 1.6 to 3 times too large.", "The remaining notes are on the crystal's structure and ground state.", "With spin–orbit coupling a gap in r²SCAN is usually too narrow, so it needn't be nearer the real one than the gap without.", "The magnetic orders were compared without spin–orbit coupling, which is strong on Os, and can change which is lowest.", "r²SCAN can choose the wrong magnetic order, or give one to a crystal that really has none."], "caution": "The crystal's structure or ground state is in some doubt; see the notes after the results.", "structure": {"cell": {"a": 5.183, "b": 8.977, "c": 5.138, "beta": 109.54}, "sites": [["Li", "2a", 0, 0, 0], ["Li", "2a", 0, 0.317, 0], ["Li", "2a", 0, 0.6422, 0], ["Li", "2b", 0, 0.1554, 0.5], ["Sc", "2b", 0, 0.822, 0.5], ["Os", "2b", 0, 0.4882, 0.5], ["O", "4c", 0.2295, 0.6474, 0.737], ["O", "4c", 0.2369, 0.4857, 0.2682], ["O", "4c", 0.2383, 0.3344, 0.7343]], "relaxed_in": "r²SCAN", "starting_structure": "a calculated one from the Open Quantum Materials Database"}, "values": {"sites": {"Os": {"isomer_shift_mm_per_s": -0.09, "quadrupole_coupling_mm_per_s": -1.25, "Vzz_1e21_V_per_m2": -1.76, "asymmetry": 0.47, "Vzz_axis": "towards a neighbouring O", "contact_hyperfine_field_T": null}}}, "ground_state": {"method": "r²SCAN", "program": "dft", "energy_above_hull_meV_per_atom": 5, "magnetic_order": "antiferromagnetic"}, "notes_on_the_results": {"notes": ["At Os the calculation gives a contact hyperfine field of size 104.0 T.", "By Löwdin's projections in the DFT code, Os's d orbitals hold 5.78 electrons, and dxy + dx²−y² − (dxz + dyz)/2 − dz² is 0.00, with z along the axis of Vzz. These counts move charge from anions to cations, so they compare only between sites with like neighbours, and to about 0.03 electron. A positive imbalance makes Vzz more positive, but uneven p orbitals, which aren't counted, often outweigh it.", "The remaining notes are on the crystal's structure and ground state.", "Without a U, the gap in r²SCAN of a compound with moments on an open d shell can be several times too narrow."]}, "run_times": {"this_property": ["r²SCAN single point with electric field gradients (24 atoms, 256 k-points, spin-polarised): 4.1 min on 4 vCPUs (Intel Xeon).", "r²SCAN single point (24 atoms, 256 k-points, spin-polarised): 1.9 min on 16 vCPUs (Intel Xeon).", "Together these used 47 vCPU-minutes."]}}